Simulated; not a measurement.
{"conductor": "NiAl (CsCl type)", "space_group": "Pm-3m (221)", "shape": "a free-standing wire along [100]", "atoms_in_the_bare_cut's_repeat": "Al44Ni44", "nominal_diameter_nm_at_r²SCAN's_lattice": 2.14, "series": ["The wires of NiAl (CsCl type) along [100]"], "about": "The ballistic conductance counts the channels that are open along the current, with the atoms at rest. It's the most that this perfect periodic structure could pass, with ideal contacts, and isn't a resistivity: a real line conducts far less once it's longer than a mean free path, and roughness can scatter its surface's states most.", "method": "Plane-wave PAW DFT in VASP, in r²SCAN, PBEsol and RPBE, at 450 eV, with the datasets Al and Ni, about 11 Å of vacuum and no dipole correction. The structure is r²SCAN's, and in PBEsol and RPBE it's scaled evenly to that method's own bulk volume, without being relaxed again. The self-consistent run, which gives the work function, has a Gaussian smearing of 0.06 eV, and k-points that span 60 Å or more. In its fixed potential we took the bands and their slopes at 66 k-points in r²SCAN, on a mesh that is 3 times as fine near the Fermi level. Our own script then continued each level linearly across its cell of that mesh, found the chemical potential at 300 K, and averaged the number of open channels over the electrons' energies. The bulk's values are calculated likewise, along the same direction. The nominal diameter and cross-section are those of a cylinder that holds the conductor's atoms at the bulk's mean volume for an atom. The excess energy is at 0 K, over as much of the bulk crystal as its atoms make. 1 fΩ m² is 10⁻¹⁵ Ω m², and one quantum is 77.5 µS.", "structure_found_by": "Of the round cuts of about this diameter through the crystal, we took the one that breaks the fewest bonds for its girth and keeps near the formula, by a count of bonds and not by DFT. It keeps r²SCAN's bulk lattice along its axis, in the shortest repeat. PBEsol relaxed all its atoms, both as cut and from a shaken start with no symmetry. The shaken one ended no lower, to within 21 meV, so r²SCAN then relaxed the other. Longer repeats and other packings weren't searched, so it needn't be the lowest form, and a real wire might reconstruct or break up. r²SCAN's relaxation has 0.1 eV of smearing, and k-points that span 40 Å or more. With those it also tried a start with parallel moments and one with mixed signs. No moment of 0.1 μB stayed that lowers the cell by 3 meV, so the final runs start with no spin.", "tests": "Our sums gave free electrons' exact conductance within 1% in one, two and three dimensions, but they can miscount at a node or a small gap, usually upwards, unless the mesh there is very fine. Several metals' bulk conductances are within about 1% of those that a second code, our DFT code, gave by another method, and CoSi's and CuAl2's within 3%. A finer mesh moved most tested bulks' by at most about 1%. In six wires, of Cu, Ru, Mo, NiAl, CoSi and NbAs, a cutoff of 600 eV, 5 Å more vacuum or denser k-points in the self-consistent run moved r²SCAN's conductance by at most 1.3%, its excess energy by 0.2% and its work function by 0.09 eV (2%). Two other settings matter more. ", "lab_check": "The conductance hasn't been checked against measurements. The work functions missed our check, on 24 clean faces of ten elements, in films of 1.5 nm or more, against Derry, Kern and Worth's recommended values (as arXiv:1902.07811 quotes them). On average r²SCAN's were 0.28 eV (5.9%) off, PBEsol's 0.20 eV (4.2%) and RPBE's 0.41 eV (8.7%), mostly too low, where our mark was 5%. Their changes between faces were 38 to 43% off, against a mark of 35%, though about 89% had the right sign.", "results": {"r²SCAN": {"ballistic_conductance_along": {"[100]": {"in_quanta_of_2e2_over_h": 39.4, "per_area_of_the_cross_section_per_fOhm_m2": 0.848, "the_bulk's_per_fOhm_m2": 0.988, "over_the_bulk's": 0.859, "quanta_with_the_chemical_potential_shifted_by_eV": {"-0.2": 38.3, "-0.1": 42.0, "+0.1": 39.8, "+0.2": 39.2}, "conductivity_over_the_bulk's_if_all_states_had_one_lifetime": 0.55}}, "density_of_states_at_the_chemical_potential_per_eV_and_atom_of_the_conductor": 0.459, "the_bulk's_density_of_states": 0.391, "work_function_eV": 4.53, "excess_energy_eV_per_atom": 0.306, "excess_energy_per_nominal_surface_J_m2": 2.24}, "PBEsol": {"lengths_scaled_by": 1.0003, "ballistic_conductance_along": {"[100]": {"in_quanta_of_2e2_over_h": 40.1, "per_area_of_the_cross_section_per_fOhm_m2": 0.862, "the_bulk's_per_fOhm_m2": 0.995, "over_the_bulk's": 0.866, "quanta_with_the_chemical_potential_shifted_by_eV": {"-0.2": 38.9, "-0.1": 42.8, "+0.1": 40.0, "+0.2": 38.6}, "conductivity_over_the_bulk's_if_all_states_had_one_lifetime": 0.562}}, "density_of_states_at_the_chemical_potential_per_eV_and_atom_of_the_conductor": 0.466, "the_bulk's_density_of_states": 0.401, "work_function_eV": 4.56, "excess_energy_eV_per_atom": 0.309, "excess_energy_per_nominal_surface_J_m2": 2.26}, "RPBE": {"lengths_scaled_by": 1.0186, "ballistic_conductance_along": {"[100]": {"in_quanta_of_2e2_over_h": 40.5, "per_area_of_the_cross_section_per_fOhm_m2": 0.84, "the_bulk's_per_fOhm_m2": 0.966, "over_the_bulk's": 0.87, "quanta_with_the_chemical_potential_shifted_by_eV": {"-0.2": 38.1, "-0.1": 42.6, "+0.1": 40.3, "+0.2": 39.0}, "conductivity_over_the_bulk's_if_all_states_had_one_lifetime": 0.562}}, "density_of_states_at_the_chemical_potential_per_eV_and_atom_of_the_conductor": 0.492, "the_bulk's_density_of_states": 0.425, "work_function_eV": 4.36, "excess_energy_eV_per_atom": 0.257, "excess_energy_per_nominal_surface_J_m2": 1.81}}, "agreement_on_the_conductance_per_area": {"[100]": {"range_across_methods_as_percent_of_their_mean": 3, "it_is": "below the bulk's in every method"}}, "inside_the_wire": {"about": "In r²SCAN. The shares of the conductance along [100] weigh each state by its projections on the atoms' spheres, which favour d orbitals.", "a_bond_joins_atoms_of_the_ideal_cut_within_A": 2.97, "percent_of_the_bulk's_bonds_lost": 11, "mean_change_in_a_bond's_length_percent": -0.5, "widest_distance_across_between_nuclei_A": 20.6, "percent_of_atoms_that_lost_a_bond": 41, "percent_of_the_conductance_on_those": 47}, "structure_in_r²SCAN": {"repeat_A": [[2.8616, 0.0, 0.0]], "currents'_directions": {"[100]": [1.0, 0.0, 0.0]}, "atoms_A": [["Ni", 0.0, 7.95, 12.345], ["Al", 1.431, 6.521, 13.77], ["Al", 1.431, 9.379, 13.77], ["Ni", 0.0, 7.95, 15.195], ["Al", 1.431, 6.519, 10.944], ["Al", 1.431, 9.381, 10.944], ["Ni", 0.0, 10.816, 12.343], ["Ni", 0.0, 5.084, 12.342], ["Ni", 0.0, 10.816, 15.198], ["Ni", 0.0, 5.084, 15.197], ["Al", 1.431, 6.519, 16.596], ["Al", 1.431, 9.381, 16.596], ["Ni", 0.0, 7.949, 9.531], ["Al", 1.431, 3.671, 13.769], ["Al", 1.431, 12.229, 13.771], ["Ni", 0.0, 7.95, 18.008], ["Ni", 0.0, 10.813, 9.52], ["Ni", 0.0, 5.086, 9.519], ["Al", 1.431, 3.66, 10.925], ["Al", 1.431, 12.24, 10.927], ["Al", 1.431, 3.66, 16.613], ["Al", 1.431, 12.24, 16.614], ["Ni", 0.0, 10.814, 18.021], ["Ni", 0.0, 5.087, 18.019], ["Al", 1.431, 6.524, 8.117], ["Al", 1.431, 9.375, 8.118], ["Ni", 0.0, 13.645, 12.358], ["Ni", 0.0, 2.255, 12.357], ["Ni", 0.0, 13.645, 15.182], ["Ni", 0.0, 2.255, 15.181], ["Al", 1.431, 6.525, 19.422], ["Al", 1.431, 9.376, 19.423], ["Ni", 0.0, 7.95, 6.742], ["Al", 1.431, 3.684, 8.07], ["Al", 1.431, 12.216, 8.072], ["Ni", 0.0, 13.644, 9.497], ["Ni", 0.0, 2.256, 9.496], ["Al", 1.431, 0.785, 13.769], ["Al", 1.431, 15.115, 13.77], ["Ni", 0.0, 13.644, 18.044], ["Ni", 0.0, 2.256, 18.042], ["Al", 1.431, 3.684, 19.467], ["Al", 1.431, 12.216, 19.469], ["Ni", 0.0, 7.95, 20.797], ["Ni", 0.0, 10.75, 6.708], ["Ni", 0.0, 5.15, 6.705], ["Al", 1.431, 0.839, 10.928], ["Al", 1.431, 15.061, 10.93], ["Al", 1.431, 0.839, 16.61], ["Al", 1.431, 15.061, 16.612], ["Ni", 0.0, 10.75, 20.834], ["Ni", 0.0, 5.15, 20.832], ["Al", 1.431, 6.565, 5.225], ["Al", 1.431, 9.336, 5.229], ["Ni", 0.0, 16.611, 12.33], ["Ni", 0.0, -0.71, 12.329], ["Ni", 0.0, 16.61, 15.211], ["Ni", 0.0, -0.71, 15.21], ["Al", 1.431, 6.564, 22.311], ["Al", 1.431, 9.335, 22.315], ["Ni", 0.0, 13.527, 6.684], ["Ni", 0.0, 2.372, 6.682], ["Al", 1.431, 0.826, 7.935], ["Al", 1.431, 15.074, 7.937], ["Al", 1.431, 0.826, 19.603], ["Al", 1.431, 15.074, 19.604], ["Ni", 0.0, 13.528, 20.857], ["Ni", 0.0, 2.373, 20.856], ["Al", 1.431, 3.674, 5.166], ["Al", 1.431, 12.225, 5.167], ["Ni", 0.0, 16.352, 9.463], ["Ni", 0.0, -0.451, 9.461], ["Ni", 0.0, 16.351, 18.078], ["Ni", 0.0, -0.452, 18.077], ["Ni", 0.0, 7.954, 3.894], ["Al", 1.431, 3.675, 22.373], ["Al", 1.431, 12.226, 22.374], ["Al", 1.431, -2.015, 13.769], ["Al", 1.431, 17.915, 13.771], ["Ni", 0.0, 10.702, 3.948], ["Ni", 0.0, 5.195, 3.948], ["Ni", 0.0, 7.946, 23.645], ["Al", 1.431, -1.889, 10.723], ["Al", 1.431, 17.789, 10.724], ["Al", 1.431, -1.889, 16.816], ["Al", 1.431, 17.789, 16.817], ["Ni", 0.0, 10.705, 23.592], ["Ni", 0.0, 5.198, 23.591]]}, "run_times": ["r²SCAN relaxation of a bulk crystal, in VASP, 2 runs (2 atoms): 11 to 27 s each on 16 vCPUs (AMD EPYC).", "r²SCAN bands of a bulk crystal, in VASP (2 atoms): 209 s on 16 vCPUs (AMD EPYC).", "PBEsol relaxation of a bulk crystal, in VASP, 2 runs (2 atoms): 7 to 8 s each on 16 vCPUs (AMD EPYC).", "PBEsol bands of a bulk crystal, in VASP (2 atoms): 84 s on 16 vCPUs (AMD EPYC).", "RPBE relaxation of a bulk crystal, in VASP, 2 runs (2 atoms): 8 to 10 s each on 16 vCPUs (AMD EPYC).", "RPBE bands of a bulk crystal, in VASP (2 atoms): 85 s on 16 vCPUs (AMD EPYC).", "PBEsol relaxation of a wire, in VASP, 2 runs (88 atoms): 7,992 to 8,686 s each on 32 vCPUs (AMD EPYC).", "r²SCAN relaxation of a wire, in VASP (88 atoms): 10,348 s on 32 vCPUs (Intel Xeon).", "r²SCAN single point of a wire, in VASP, 2 runs (88 atoms): 15,490 to 19,133 s each on 32 vCPUs (AMD EPYC, Intel Xeon).", "r²SCAN bands of a wire, in VASP (88 atoms): 23,685 s on 32 vCPUs (Intel Xeon).", "r²SCAN single point of a bulk crystal, in VASP (2 atoms): 51 s on 16 vCPUs (AMD EPYC).", "PBEsol bands of a wire, in VASP (88 atoms): 17,056 s on 32 vCPUs (AMD EPYC).", "PBEsol single point of a bulk crystal, in VASP (2 atoms): 22 s on 16 vCPUs (AMD EPYC).", "RPBE bands of a wire, in VASP (88 atoms): 18,361 s on 32 vCPUs (AMD EPYC).", "RPBE single point of a bulk crystal, in VASP (2 atoms): 22 s on 16 vCPUs (AMD EPYC)."]}